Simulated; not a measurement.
{"step": "cyclo[CH(O)CHCHCHCHCH]* → cyclo[CCH(O)CHCHCHCH]* + H*", "face": "Ru(10-11)", "about": "Part of a network of reactions for the thermal atomic layer deposition of Ru on itself. The slab was cut from the crystal at rev-vdW-DF2's lattice (a = 2.711, c = 4.276 Å), and is 6.5 Å thick, with its lowest 50% of atoms held. In rev-vdW-DF2 its surface energy is 10% above that of the lowest face that was tried, (0001). In rev-vdW-DF2's tests of this slab with Cl, CO and an adatom, a finer k-mesh than the energies' moved an energy of adsorption by up to 0.02 eV (1.0%), a wider cell (where the site was the same) by 0.008 eV (0.4%), and more held layers by 0.09 eV (4.8%), where the percentages are of those energies' mean size.", "method": "Plane-wave PAW DFT in our DFT code. rev-vdW-DF2 made the structures and vibrations, from starts that learned potentials proposed, and r²SCAN+rVV10, optB88-vdW and RPBE are single points on those structures. optB88-vdW is close kin to rev-vdW-DF2, so their agreement shows little, and RPBE has no dispersion, so it binds large fragments too weakly. A star marks what is adsorbed. Each fragment is alone in its cell on a clean face, where a film that grows is crowded and rough. Energies are electronic, with no zero-point energy unless they say so. The slab is Ru56, with its lowest 28 atoms held, in a cell of 0.93 nm² by 22.5 Å, with a dipole correction. Its k-mesh is 2×2 shifted for structures and 3×3 for energies, which are extrapolated from a Gaussian smearing of 0.2 eV. Each energy had a search for lower electronic states. rev-vdW-DF2's also tested for a magnet, and the other methods have spin only where it found one. Wavenumbers are with the slab held still, so by the reduced mass the stretch of a bond to one of its atoms is too low, by up to about half where that atom is much the lighter. Reactants and products are each at their lowest found, and apart, from runs that aren't among those timed here. Atoms count as bonded within 1.22 times the sum of their covalent radii plus 0.1 Å, and hollows of different stacking aren't told apart.", "search": "The learned potential PET-MAD began 18 scans and 40 guesses with the bonds half made, and refined the lowest, which it also tried at 24 other places. Another learned potential climbed from 32 copies of the lowest tops. DFT tried 2 of the lowest paths, and a lower one may exist. Moves between sites and conformers are taken to be faster than the step. One calculator jumped between all these structures, which is the likely cause of any warning on its trajectory's energy.", "known_errors": ["Against 15 barriers of small molecules on Ru, Rh, Ir and NiAl, derived from measurements (three are those of functionals that match molecular beams, one of them RPBE), the mean absolute error was 0.41 eV (46% of the mean size) in rev-vdW-DF2, 0.50 (55%) in r²SCAN+rVV10, 0.35 (39%) in optB88-vdW and 0.16 (18%) in RPBE. On average rev-vdW-DF2 put the 7 from the gas 0.56 eV (77%) too low, the 5 splittings on the surface 0.29 eV (31%) too low and the 3 recombinations 0.28 eV (22%) too high. In rev-vdW-DF2, 29 differences between them of over 0.2 eV (0.87 on average) were 58% off, and 86% had the right sign. So rev-vdW-DF2 missed our pass mark (0.2 eV and 25%, with differences under 50% off and 85% right in sign). RPBE met it. Trends between faces are barely tested. No measured case had a halogen, a precursor or a large ligand, or was on Mo or a silicide.", "A random 162 steps were searched again on PET-MAD alone, about three times as hard and from another seed. In rev-vdW-DF2 its top was over 0.1 eV lower (about 14% of a typical barrier) in 24, and that much higher in 11. Only 10 of the lower ones were converged saddles that lead to the products, and those were at most 0.5 eV lower.", "As a test of the program alone, VASP made r²SCAN+rVV10 single points on the same structures for 1099 steps of smaller fragments without spin. Its barriers differed from our DFT code's by a mean 0.004 eV (0.6% of their mean size), and by at most 0.03."], "outcome": "The top is a saddle that was converged on DFT's forces, with a negative curvature along its mode. DFT relaxations from its two sides gave the structures before and after it. Those could stop at 0.05 eV/Å, so either may be a shelf and no true minimum.", "top_above_the_reactants_eV": {"rev-vdW-DF2": 0.68, "r²SCAN+rVV10": 0.73, "optB88-vdW": 0.73, "RPBE": 0.71, "range": "0.05 eV, 7% of their mean size (0.05 eV without RPBE)"}, "reaction_energy_eV": {"rev-vdW-DF2": 0.06, "r²SCAN+rVV10": 0.05, "optB88-vdW": 0.13, "RPBE": 0.09, "range": "0.08 eV, of values near zero (0.08 eV without RPBE)", "signs": "agree"}, "rates": {"about": "By transition-state theory, at kT/h over the highest in free energy of the top and the two sides, with no tunnelling, diffusion or count of equivalent paths. Where two fragments meet, a constant is per site, and is to be multiplied by both coverages. The adsorbate's atoms vibrate harmonically on a rigid slab, with imaginary modes and those under 50 cm⁻¹ raised to that, which understates the entropy of what is loosely bound.", "°C": [200, 300, 400], "forward": {"rev-vdW-DF2_zero_point_change_to_the_top_eV": -0.18, "rev-vdW-DF2_prefactor_over_the_top_at_300_°C_per_s": "4.8e+12", "log10_rate_constant_per_s": {"rev-vdW-DF2": [7.3, 8.3, 9.1], "r²SCAN+rVV10": [6.8, 7.9, 8.7], "optB88-vdW": [6.8, 7.9, 8.6], "RPBE": [7.0, 8.1, 8.8], "range": [0.5, 0.4, 0.5], "range_without_RPBE": [0.5, 0.4, 0.5]}}, "backward": {"rev-vdW-DF2_zero_point_change_to_the_top_eV": -0.03, "rev-vdW-DF2_prefactor_over_the_top_at_300_°C_per_s": "1.4e+13", "log10_rate_constant_per_s": {"rev-vdW-DF2": [6.8, 8.0, 8.8], "r²SCAN+rVV10": [6.1, 7.4, 8.3], "optB88-vdW": [7.0, 8.1, 8.9], "RPBE": [6.8, 8.0, 8.8], "range": [0.9, 0.7, 0.6], "range_without_RPBE": [0.9, 0.7, 0.6]}}}, "in_rev-vdW-DF2": {"apart": {"cyclo[CH(O)CHCHCHCHCH]*": "O to 2 Ru; C to 1 Ru (×5)", "H*": "H to 3 Ru", "cyclo[CCH(O)CHCHCHCH]*": "O to 2 Ru; C to 2 Ru (×2); C to 1 Ru (×3)"}, "along_the_path": {"before": {"eV_against_the_top_on_the_structures_mesh": -0.53, "parting_C12–H13_Å": 1.13, "bonded": "O to 2 Ru; C to 1 Ru (×5)"}, "top": {"eV_against_the_top_on_the_structures_mesh": 0.0, "parting_C12–H13_Å": 1.66, "bonded": "O to 2 Ru; C to 1 Ru (×3); C to 2 Ru (×2); H to 1 Ru"}, "after": {"eV_against_the_top_on_the_structures_mesh": -0.62, "parting_C12–H13_Å": 3.05, "bonded": "O to 2 Ru; C to 1 Ru (×3); C to 2 Ru (×2); H to 3 Ru"}}, "at_the_top": {"bonds_to_the_slab_Å": {"O1–Ru(s)": [2.05, 2.17], "C4–Ru(s)": [2.25], "C6–Ru(s)": [2.36], "C8–Ru(s)": [2.18], "C10–Ru(s)": [2.29, 2.52], "C12–Ru(s)": [2.06, 2.16], "H13–Ru(s)": [1.68]}, "own_bonds_Å": {"O1–C2": 1.44, "C2–C4": 1.54, "C4–C6": 1.43, "C6–C8": 1.45, "C8–C10": 1.46, "C2–C12": 1.52, "C10–C12": 1.45}, "bader_charge_e": -1.09, "bader_charges_e": {"O1": -0.96, "C2": 0.5, "C4": -0.13, "C6": -0.11, "C8": -0.12, "C10": -0.15, "C12": -0.24}, "work_function_eV": {"clean": 5.2, "with_it": 4.41}, "d_band_centre_of_the_bonded_atoms_when_clean_eV": -1.38, "largest_move_of_a_slab_atom_Å": 0.2, "wavenumbers_cm-1": "858i 124 185 199 271 323 359 373 402 454 470 502 533 559 635 736 769 799 856 864 907 916 934 959 1037 1108 1154 1210 1243 1275 1304 1342 1390 1760 2719 2841 3020 3022 3078", "structure_Å": "O1 0.00 0.00 1.49; C2 0.55 -1.16 2.15; H3 0.20 -1.11 3.20; C4 2.09 -1.05 2.11; H5 2.46 -0.15 2.62; C6 2.91 -2.22 2.21; H7 3.89 -2.15 2.68; C8 2.34 -3.55 2.03; H9 2.75 -4.37 2.63; C10 0.94 -3.62 1.63; H11 0.42 -4.61 1.75; C12 0.10 -2.45 1.48; H13 -1.48 -2.82 1.84; Ru(s) 0.93 0.20 -0.32; Ru(s) -1.67 0.17 0.13; Ru(s) 3.17 -1.13 0.13; Ru(s) 3.24 -3.89 0.08; Ru(s) 0.95 -2.55 -0.39; Ru(s) 0.96 -5.28 -0.27; Ru(s) -1.62 -2.58 0.18"}}, "run_times": ["a search for a fragment's poses with the learned potential PET-MAD (69 atoms): 416 s on 16 vCPUs (AMD EPYC).", "a search for a step's saddles with the learned potential PET-MAD (69 atoms): 846 s on 16 vCPUs (AMD EPYC).", "rev-vdW-DF2 search for a saddle and its ends in our DFT code, with the learned potential PET-MAD choosing the steps (69 atoms): 1,210 s on 16 vCPUs (Intel Xeon).", "rev-vdW-DF2 relaxation of a slab in our DFT code (56 atoms): 27 s on 16 vCPUs (AMD EPYC).", "rev-vdW-DF2 single point on a slab in our DFT code, with a search for lower electronic states, 3 runs (56 to 69 atoms): 19 to 688 s each on 16 vCPUs (AMD EPYC, Intel Xeon).", "r²SCAN+rVV10 single point on a slab in our DFT code, with a search for lower electronic states, 2 runs (56 to 69 atoms): 134 to 393 s each on 16 vCPUs (AMD EPYC, Intel Xeon).", "optB88-vdW single point on a slab in our DFT code, with a search for lower electronic states, 2 runs (56 to 69 atoms): 41 to 45 s each on 16 vCPUs (AMD EPYC).", "RPBE single point on a slab in our DFT code, with a search for lower electronic states, 2 runs (56 to 69 atoms): 46 to 65 s each on 16 vCPUs (AMD EPYC, Intel Xeon).", "searches for saddles and their ends with a learned potential, and not DFT (69 atoms): 13 s on one shared H100.", "rev-vdW-DF2 force constants of an adsorbate by finite differences in our DFT code, 3 runs (69 atoms): 322 to 983 s each on 16 vCPUs (AMD EPYC, Intel Xeon)."]}